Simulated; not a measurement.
{"material": "amorphous Ge₂₀Te₃₀S₂₅Se₂₅", "nominal_atomic_percent": {"Ge": 20.0, "S": 25.0, "Se": 25.0, "Te": 30.0}, "how_its_cells_were_made": "A learned potential (a NEP) cooled 6 melts of about 100 atoms (starting temperature 1200 K) at 0.7 K/ps, under 0.3 GPa, and another, PET-MAD, annealed them. VASP, in r²SCAN+rVV10 without spin, then relaxed each glass's atoms and volume at 0 K. The melts were cooled under a load, which was chosen to bring six trial glasses near their measured densities. So fast a quench leaves more disorder than a real glass has, and the composition may really crystallise or unmix.", "cell": "Number 1 of 6. One cell's values scatter about the glass's.", "atoms_in_the_cell": {"Ge": 20, "S": 25, "Se": 25, "Te": 30}, "structure": {"method": "A learned potential's quench, last relaxed in r²SCAN+rVV10 by our DFT code.", "cubic_cell_side_angstrom": 14.726, "positions_angstrom": {"Ge": [[13.81, 11.66, 7.16], [5.49, 12.35, 13.4], [8.71, 10.97, 4.69], [7.72, 4.84, 14.43], [4.02, 1.36, 5.29], [0.51, 11.49, 1.68], [9.62, 10.14, 1.98], [7.7, 3.98, 2.65], [7.44, 11.71, 7.31], [3.1, 13.4, 11.19], [6.43, 10.24, 0.48], [3.37, 9.66, 2.59], [4.02, 2.23, 11.54], [6.13, 12.27, 9.92], [0.34, 8.07, 2.57], [14.63, 5.59, 14.68], [2.7, 13.23, 3.8], [11.85, 11.23, 14.39], [0.45, 11.39, 9.83], [2.61, 4.56, 12.79]], "S": [[5.33, 10.12, 13.25], [9.37, 8.99, 3.89], [10.25, 12.74, 14.46], [4.02, 11.61, 10.23], [6.56, 13.58, 8.16], [6.65, 4.41, 4.56], [14.43, 10.13, 3.23], [8.48, 9.44, 0.19], [6.36, 12.47, 0.71], [0.78, 13.48, 2.65], [9.43, 4.28, 13.28], [9.57, 11.7, 6.64], [2.67, 2.34, 13.31], [5.54, 0.65, 3.8], [7.08, 10.4, 9.11], [0.89, 13.17, 11.11], [3.61, 13.57, 13.35], [6.59, 3.18, 0.86], [1.24, 11.34, 7.73], [11.68, 9.73, 1.31], [0.49, 5.24, 12.54], [9.16, 12.16, 2.85], [11.82, 7.06, 13.78], [2.47, 7.7, 3.21], [13.06, 11.95, 9.26]], "Se": [[8.35, 6.03, 1.74], [12.69, 9.81, 6.2], [5.09, 2.36, 7.15], [5.61, 8.94, 2.26], [0.33, 7.91, 0.21], [14.03, 12.22, 14.49], [2.82, 14.14, 6.0], [11.45, 6.09, 3.33], [1.39, 4.44, 1.41], [3.47, 4.32, 10.56], [2.5, 10.68, 0.66], [2.47, 2.92, 4.38], [7.05, 13.23, 11.84], [0.78, 9.4, 11.08], [3.69, 0.56, 9.88], [6.43, 11.08, 5.29], [3.96, 14.67, 2.39], [3.1, 11.02, 4.51], [12.26, 5.11, 14.71], [12.15, 10.32, 12.21], [3.87, 6.01, 14.24], [13.26, 13.17, 5.46], [9.38, 7.32, 6.94], [9.34, 2.31, 3.17], [6.21, 2.17, 12.42]], "Te": [[12.54, 8.51, 8.4], [5.67, 5.82, 8.29], [2.04, 7.95, 9.4], [14.42, 0.74, 5.77], [10.53, 2.33, 7.75], [10.53, 5.39, 5.6], [6.94, 7.57, 6.5], [7.31, 2.51, 5.92], [11.52, 14.63, 1.0], [6.06, 6.33, 13.02], [9.17, 7.74, 11.11], [14.68, 6.95, 7.79], [12.29, 2.27, 5.08], [10.06, 1.56, 12.17], [10.28, 13.96, 10.59], [3.27, 6.35, 6.76], [9.95, 10.47, 10.98], [13.94, 1.62, 10.45], [13.99, 4.09, 9.15], [12.68, 2.55, 2.16], [0.52, 2.05, 1.33], [11.75, 6.87, 11.35], [12.62, 1.03, 13.17], [12.07, 0.22, 8.75], [9.07, 1.24, 0.8], [8.13, 4.92, 9.89], [13.92, 6.27, 4.04], [11.15, 4.45, 9.62], [1.95, 3.93, 6.67], [7.44, 2.26, 10.2]]}}, "density": {"method": "The volume that VASP's r²SCAN+rVV10 gave after the learned potential's quench.", "known_error": "It was about 4% under the measured density in 32 chalcogenide glasses and films.", "g_per_cm3": 4.19}, "thermal_conductivity": {"method": "Calculated by the harmonic theory of Allen and Feldman, in r²SCAN+rVV10 without spin, by our plane-wave PAW DFT code. That relaxed the cell's atoms again at its volume, to 0.003 eV/Å, and found its force constants by perturbation theory, at 300 eV and Γ. They were interpolated to 4×4×4 wavevectors, with the long-ranged forces of the Born charges. A mode's diffusivity sums its couplings to the others by the heat flux, and we gave that sum's delta function a Gaussian's standard deviation of 0.4 meV, which is four spacings of the lower half of the modes. The modes have Bose–Einstein statistics, and the structure is frozen at every temperature. Anharmonicity, the long free paths of sound waves, any electrons' heat and a film's interfaces are left out.", "known_error": "It usually reads low, and it failed its check on changes. For about 35 chalcogenide glasses and films at room temperature, it gave a median of about 0.75 of the measured value, and 0.6 to 1.15 for eight in ten. Most bulk selenides read about 0.7, as did Ge₂Sb₂Te₅, the best-measured film, while one laboratory's films and two Te-rich glasses mostly read high. It followed the changes among bulk Ge–Ga–Se glasses, but among like tellurides it did worse than assuming none. Other temperatures are unchecked, and many such glasses soften or crystallise below 600 K.", "cautions": ["Some of these results are doubtful; see the notes after them."], "at_300_k_w_per_m_k": 0.145, "along_x_y_and_z_at_300_k_w_per_m_k": [0.151, 0.13, 0.154], "by_temperature_w_per_m_k": {"100 K": 0.131, "150 K": 0.139, "200 K": 0.142, "250 K": 0.144, "300 K": 0.145, "400 K": 0.146, "500 K": 0.147, "600 K": 0.147}, "notes_on_the_results": {"cautions": ["In this cell, some interpolated modes away from Γ are imaginary, and are left out."]}}, "dielectric_response": {"method": "Perturbation theory in r²SCAN+rVV10 by our DFT code, on one shifted k-point, with the ions' part from the harmonic modes at Γ. One soft mode can dominate that part in a cell.", "known_error": "These weren't checked against measurements, and defect levels in a quenched cell's gap can inflate them. In 99 chalcogenide cells the electronic constant was a median 6% above that of a method in VASP, and the static one 9%. In this cell, the program warned that the k-points may be too few for this response.", "electronic_dielectric_constant": 8.43, "static_dielectric_constant": 14.6, "mean_born_charges_e": {"Ge": 2.64, "S": -1.49, "Se": -1.07, "Te": 0.37}}, "run_times": ["r²SCAN+rVV10 relaxation, perturbation theory with a field and Allen–Feldman sums in our DFT code (100 atoms): 844 s on 16 vCPUs (AMD EPYC)."]}